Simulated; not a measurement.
{"formula": "Pd5Ag2Au4", "space_group": "P-1", "property": "electric field gradients and quadrupole couplings", "method": {"name": "r²SCAN", "program": "our DFT code", "known_error": "These runs use's own PAW data, which differ from the ground state's."}, "notes": ["The gradients are for atoms at rest. Vzz is the tensor's principal value of largest size. A coupling is the size of eQVzz/h, for the isotope's tabulated quadrupole moment Q (Stone, IAEA, INDC(NDS)-0833, 2021). A site's number counts its element's sites in the structure's order.", "Spin–orbit coupling is left out, which can move the gradients at and beside Au. In our tests it moved some heavy elements' by next to nothing, and Bi's in Bi₂Se₃ by over half."], "caution": "Some of these results are doubtful; see the notes after them.", "structure": {"cell": {"a": 4.914, "b": 4.942, "c": 7.5, "alpha": 89.78, "beta": 83.9, "gamma": 80.2}, "sites": [["Pd", "1a", 0, 0, 0], ["Pd", "2i", 0.2712, 0.4516, 0.9101], ["Pd", "2i", 0.3639, 0.2728, 0.5467], ["Ag", "2i", 0.0922, 0.8148, 0.6357], ["Au", "2i", 0.1831, 0.6356, 0.2702], ["Au", "2i", 0.4598, 0.0909, 0.1823]], "relaxed_in": "r²SCAN", "starting_structure": "a calculated one from the Alexandria database"}, "values": {"sites": {"Pd1": {"Vzz_1e21_V_per_m2": -0.48, "asymmetry": 0.17, "isotope": "105Pd", "quadrupole_coupling_size_MHz": 7.65, "highest_NQR_line_MHz": 2.28}, "Pd2": {"Vzz_1e21_V_per_m2": null}, "Pd3": {"Vzz_1e21_V_per_m2": 0.46, "asymmetry": 0.52, "isotope": "105Pd", "quadrupole_coupling_size_MHz": 7.33, "highest_NQR_line_MHz": 2.1}, "Ag": {"Vzz_1e21_V_per_m2": -0.88, "asymmetry": 0.98}, "Au1": {"Vzz_1e21_V_per_m2": 2.78, "asymmetry": 0.92, "Vzz_axis": "at 53° to its shortest bond (to Pd)", "isotope": "197Au", "quadrupole_coupling_size_MHz": 36.7, "highest_NQR_line_MHz": 20.8}, "Au2": {"Vzz_1e21_V_per_m2": 1.93, "asymmetry": 0.98, "isotope": "197Au", "quadrupole_coupling_size_MHz": 25.5, "highest_NQR_line_MHz": 14.6}}}, "ground_state": {"method": "r²SCAN", "program": "our DFT code", "energy_above_hull_meV_per_atom": 0, "magnetic_order": "none"}, "notes_on_the_results": {"notes": ["In 10²¹ V/m², Vzz comes out as +0.36 (asymmetry 0.73) at Pd2. That isn't given as a value, since it changes much with the k-points.", "At Au1, a coarser mesh of k-points changes the gradient by 6%.", "At Au2, a coarser mesh of k-points changes the gradient by 8%.", "By Löwdin's projections in our DFT code, Au1's d orbitals hold 9.75 electrons, and dxy + dx²−y² − (dxz + dyz)/2 − dz² is 0.00, with z along the axis of Vzz; Au2's d orbitals hold 9.75 electrons, and dxy + dx²−y² − (dxz + dyz)/2 − dz² is −0.01, with z along the axis of Vzz. These counts move charge from anions to cations, so they compare only between sites with like neighbours, and to about 0.03 electron. A positive imbalance makes Vzz more positive, but uneven p orbitals, which aren't counted, often outweigh it.", "The gradient at Pd1 and Pd3 is what is left of large parts that cancel. In our repeats of gradients over 0.3 × 10²¹ V/m² that passed our other checks, our DFT code's and VASP's sizes differed by over a quarter at 3 of 36 sites of Pd.", "The gradient at Au1 and Au2 is less sure than the known error says. Those of linear gold(I) were 11 to 38% too small, and those of square-planar gold(III) up to 1.9 mm/s off, most of all where the measured one is near zero.", "At Pd1, Pd3 and Ag, a coarser mesh of k-points may change the gradient by up to a quarter, or by 0.04 × 10²¹ V/m² where it is small.", "Where the asymmetry is near 1, Vzz's sign and axis say little."]}, "run_times": {"this_property": ["Our DFT code, r²SCAN single point with electric field gradients (11 atoms, 1,080 k-points): 41 s on 16 vCPUs (Intel Xeon).", "Our DFT code, r²SCAN single point with electric field gradients on a coarser k-mesh as a check (11 atoms, 540 k-points): 21 s on 16 vCPUs (Intel Xeon).", "Our DFT code, r²SCAN single point (11 atoms, 540 k-points): 37 s on 16 vCPUs (AMD EPYC).", "Together these used 26 vCPU-minutes."]}}